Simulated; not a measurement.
{"formula": "CaAlSiH", "space_group": "P3m1", "property": "spin–orbit splittings at the band edges", "method": {"name": "r²SCAN with spin–orbit coupling", "program": "dft", "known_error": "In our tests on 11 semiconductors with no atom heavier than tellurium, r²SCAN's split-off energies were typically 5% under the measured ones (in Carrier and Wei, arXiv:cond-mat/0403409), while its gaps are usually too narrow, and its spin splittings have had only one test against measurement (Sakano et al., arXiv:1205.3005)."}, "notes": ["The bands, and so the gap, were made self-consistent with spin–orbit coupling, with no atom moved."], "structure": {"cell": {"a": 4.126, "c": 4.732}, "sites": [["Ca", "1a", 0, 0, 0], ["Al", "1b", "1/3", "2/3", 0.4578], ["Si", "1c", "2/3", "1/3", 0.5671], ["H", "1b", "1/3", "2/3", 0.0916]], "relaxed_in": "r²SCAN", "starting_structure": "a calculated one from the Materials Project"}, "values": {"r²SCAN_gap_without_the_coupling_eV": 0.64, "r²SCAN_gap_with_the_coupling_eV": 0.64, "valence_top_at": "A", "conduction_bottom_at": "M", "valence_spin_splitting_meV": 0, "valence_spin_splitting_coefficient_α_eV_Å": 0.05, "conduction_spin_splitting_meV": 0, "conduction_spin_splitting_coefficient_α_eV_Å": "under 0.05"}, "ground_state": {"method": "r²SCAN", "program": "dft", "energy_above_hull_meV_per_atom": 5, "magnetic_order": "none"}, "notes_on_the_results": {"notes": ["Without the coupling, neither edge is a threefold level that lies clear of the other bands, so no split-off energy is given.", "Spins at the valence edge: the band's two branches lie within 1 meV of each other. Near A they part by 2αk, with a linear coefficient α of 0.05 eV Å across [0 0 1] and next to nothing along it. The spins circle round the point at right angles to k, in Rashba's pattern. Their component along any one axis makes up at most 50% of their squared length, with each direction of k weighted by its splitting squared. Rashba's pattern makes up 100% of the spins' squared length, with the same weights.", "Spins at the conduction edge: the band's two branches lie within 1 meV of each other. Near M they have no splitting that is linear in k, or one with a coefficient under 0.05 eV Å. The fit gives about 0.043, which is too small to be resolved here.", "The remaining notes are on the crystal's structure and ground state.", "At its size, the gap in r²SCAN is typically 20 to 40% too narrow, by our tests, and can be under half the real one."]}, "run_times": {"this_property": ["r²SCAN+SOC single point with band energies (4 atoms, 288 k-points, with a search for the band edges over many further k-points): 8 s on 16 vCPUs (AMD EPYC)."]}}